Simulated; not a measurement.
{"formula": "K3TaF8", "space_group": "P6_3mc", "property": "refractive index and optical absorption", "method": {"name": "r²SCAN by independent particles, moved to HSE06's gap, without excitons, local fields, phonons or spin–orbit coupling", "program": "dft", "known_error": "In our tests on 54 crystals with direct gaps over 1.2 eV, it missed the refractive index measured below the gap by 3% on average, while Abbe numbers were about a quarter too high, and absorption near the edge was often only half the measured."}, "notes": ["The onsets share the error of HSE06's gap. We have no test on such crystals, and in our tests on other compounds of early transition metals HSE06 was usually wider than the measured gap, mostly an edge of absorption, by 0.4 to 1.0 eV.", "The remaining notes are on the crystal's structure and ground state.", "The gap of a halide in r²SCAN is typically 25 to 35% too narrow, by our tests."], "caution": "Some of these results are doubtful; see the notes after them.", "structure": {"cell": {"a": 8.227, "c": 6.242}, "sites": [["K", "6c", 0.1542, 0.8458, 0], ["Ta", "2b", "1/3", "2/3", 0.4953], ["F", "2a", 0, 0, 0.258], ["F", "2b", "1/3", "2/3", 0.8099], ["F", "6c", 0.2008, 0.7992, 0.5733], ["F", "6c", 0.438, 0.562, 0.2889]], "relaxed_in": "r²SCAN", "starting_structure": "a measured one from the Crystallography Open Database"}, "values": {"refractive_index_at_long_wavelengths": 1.48, "electronic_permittivity": 2.18, "refractive_index_at_589_nm": 1.48, "refractive_index_at_589_nm_by_polarisation": {"across c": 1.48, "along c": 1.49}, "birefringence_at_long_wavelengths": 0.007, "birefringence_at_589_nm": 0.007, "abbe_number": 84, "onset_of_direct_absorption_at_1_per_μm_eV": 6.41, "onset_above_band_gap_eV": 0.52, "onset_of_direct_absorption_at_10_per_μm_eV": 8.75, "direct_absorption_at_589_nm_per_μm": 0, "efficiency_of_an_ideal_solar_cell_0.5_μm_thick_by_direct_absorption_percent": 0.0}, "ground_state": {"method": "r²SCAN", "program": "dft", "energy_above_hull_meV_per_atom": 0, "magnetic_order": "none"}, "notes_on_the_results": {"notes": ["Every transition is moved up by 1.49 eV, which makes the least direct gap 5.89 eV, as in HSE06. That is also its band gap.", "The transition across r²SCAN's least direct gap, at Γ, is forbidden or nearly so: its Kane energy 2|p|²/m is under 0.01 eV. No transition at that point up to 3.0 eV higher has a mean Kane energy of 1 eV.", "Direct absorption that is under 1 per μm, but can still matter in a thick piece, begins at the least direct gap of 5.89 eV.", "The polarisations' onsets lie close together: their spread, from where one reaches 1 per μm to where all do, is 0.02 eV.", "Up to 13 eV, the mean ε₂, smoothed, has 7 peaks, of which the lowest in energy and the most prominent are 0.11 at 6.5 eV, 1.9 at 9.0 eV, 2.5 at 9.5 eV and 2.8 at 12.1 eV.", "Spin–orbit coupling, which is left out, narrows the least direct gap by 0.06 eV, and may move the onsets by as much."]}, "run_times": {"this_property": ["HSE06 single point with band energies (24 atoms, 3×3×3 k-mesh, bands at 4 k-points): 41 s on 16 vCPUs (AMD EPYC).", "r²SCAN single point with independent-particle optics, 2 runs (24 atoms, 80 k-points): 33 s (1 k-point for the optics, 53 empty bands) and 11 min (87 empty bands) on 4 vCPUs (AMD EPYC).", "Together these used 59 vCPU-minutes."]}}